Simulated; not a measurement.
{"series": "Permittivity and gap: rutile TiO₂ with 1 M for Ti and 2 interstitial H in 8 formula units, in the lowest arrangement found, stress-free", "what_changes": "M", "about": "These values are gathered from the members' own records, and the series may have further members that aren't given here. A pair of members is compared in the methods that have both. The methods disagree on it if two put it in opposite orders, each by more than any stated margin, and it's otherwise too close to tell if one is within that margin. Signs are counted likewise. A percentage is null where the mean size is within the margin. Agreement between methods doesn't show that they're right.", "quantities": [{"quantity": "1000 over the mean static permittivity", "methods_and_checks": ["DFT in VASP at 0 K, in small ordered cells, from structures that the learned potential PET-MAD proposed. Each functional has its own relaxations. A ferroelectric cell's permittivity is that of one frozen domain. So a dopant or strain that makes it more polar can lower it here, and yet raise it at room temperature, by bringing the Curie point nearer. No such permittivity has a check against measurements. Of the checks against measurements that bear on such cells, r²SCAN+rVV10 passed 1 and missed 3, as the members' records say. It missed the check of changes with doping and alloying. A doped cell is one arrangement in one shape of cell, either of which can decide the sign of a change. Undoped rutile TiO₂ is much too soft here. Its permittivity in r²SCAN+rVV10 is about 270 along a and 440 along c, against a measured 90 and 167 at room temperature, and 115 and 251 at 4 K (Samara and Peercy). So it probably turns polar too readily with strain or dopants. In PBEsol even the stress-free crystal distorts, by its vibration at (½, ½, ¼), which the real one doesn't."], "members": [{"member": "Ba", "note": "By formal charges, its ions' shifts give a polarisation in µC/cm² of 5.8 in r²SCAN+rVV10, 5.4 in PBEsol and 5.1 in the LDA. Its own record lists a doubt.", "r²SCAN+rVV10": 29.2, "PBEsol": 27.6, "LDA": 31.5}, {"member": "Be", "note": "By formal charges, its ions' shifts give a polarisation in µC/cm² of 16.4 in r²SCAN+rVV10, 15.6 in PBEsol and 16.9 in the LDA. Its own record lists a doubt.", "r²SCAN+rVV10": 18.7, "PBEsol": 16.9, "LDA": 17.9}, {"member": "Ca", "note": "By formal charges, its ions' shifts give a polarisation in µC/cm² of 7.9 in r²SCAN+rVV10, 7.6 in PBEsol and 7.3 in the LDA.", "r²SCAN+rVV10": 17.1, "PBEsol": 15.6, "LDA": 17.5}, {"member": "Mg", "note": "By formal charges, its ions' shifts give a polarisation in µC/cm² of 13 in r²SCAN+rVV10, 14.2 in PBEsol and 10.1 in the LDA.", "r²SCAN+rVV10": 17.2, "PBEsol": 16.1, "LDA": 17.0}, {"member": "Pb", "note": "By formal charges, its ions' shifts give a polarisation in µC/cm² of 2.6 in r²SCAN+rVV10, 2.5 in PBEsol and 5.1 in the LDA. The rutile cell ends in another form in PBEsol than in the LDA, so their values are for different structures, in which some distances differ by about 0.5 Å or more, even at one volume. Its own record lists a doubt.", "r²SCAN+rVV10": 25.5, "PBEsol": 24.3, "LDA": 21.4}, {"member": "Sr", "note": "By formal charges, its ions' shifts give a polarisation in µC/cm² of 3.3 in r²SCAN+rVV10, 4.5 in PBEsol and 7.7 in the LDA. The rutile cell ends in another form in PBEsol than in the LDA, so their values are for different structures, in which some distances differ by about 0.6 Å or more, even at one volume. Its own record lists a doubt.", "r²SCAN+rVV10": 24.1, "PBEsol": 25.3, "LDA": 20.8}, {"member": "Zn", "note": "By formal charges, its ions' shifts give a polarisation in µC/cm² of 13.6 in r²SCAN+rVV10, 14.5 in PBEsol and 10.2 in the LDA.", "r²SCAN+rVV10": 17.1, "PBEsol": 16.4, "LDA": 16.9}], "agreement": {"margin": 0.4, "all methods": {"on_each_member's_sign": {"agree": 7, "disagree": 0}, "on_each_pair's_order": {"agree": 16, "disagree": 3, "too_close_to_tell": 2}}, "PBEsol against r²SCAN+rVV10": {"on_each_member's_sign": {"agree": 7, "disagree": 0}, "on_each_pair's_order": {"agree": 17, "disagree": 1, "too_close_to_tell": 3}, "mean_difference": -0.957, "mean_absolute_difference_as_percent_of_the_mean_size": 6.1, "mean_absolute_difference_in_changes_between_members_as_percent_of_their_mean_size": 18.7}, "LDA against r²SCAN+rVV10": {"on_each_member's_sign": {"agree": 7, "disagree": 0}, "on_each_pair's_order": {"agree": 17, "disagree": 0, "too_close_to_tell": 4}, "mean_difference": -0.843, "mean_absolute_difference_as_percent_of_the_mean_size": 7.6, "mean_absolute_difference_in_changes_between_members_as_percent_of_their_mean_size": 45.3}}}, {"quantity": "the permittivity between fields of ±1 MV/cm along the most polarisable axis", "methods_and_checks": ["DFT in VASP at 0 K, in small ordered cells, from structures that the learned potential PET-MAD proposed. Each functional has its own relaxations. Of the checks against measurements that bear on such cells, r²SCAN+rVV10 passed none and missed 1, as the members' records say. A doped cell is one arrangement in one shape of cell, either of which can decide the sign of a change."], "members": [{"member": "Ba", "note": "Its own record lists a doubt.", "r²SCAN+rVV10": 36.7, "PBEsol": 38.5, "LDA": 34.1}, {"member": "Be", "note": "Its own record lists a doubt.", "r²SCAN+rVV10": 63.9, "PBEsol": 71.1, "LDA": 65.6}, {"member": "Ca", "r²SCAN+rVV10": 71.2, "PBEsol": 77.6, "LDA": 69.1}, {"member": "Mg", "r²SCAN+rVV10": 88.8, "PBEsol": 101.0, "LDA": 84.1}, {"member": "Pb", "note": "The rutile cell ends in another form in PBEsol than in the LDA, so their values are for different structures, in which some distances differ by about 0.5 Å or more, even at one volume. Its own record lists a doubt.", "r²SCAN+rVV10": 41.9, "PBEsol": 43.7, "LDA": 51.5}, {"member": "Sr", "note": "The rutile cell ends in another form in PBEsol than in the LDA, so their values are for different structures, in which some distances differ by about 0.6 Å or more, even at one volume. Its own record lists a doubt.", "r²SCAN+rVV10": 45.9, "PBEsol": 42.6, "LDA": 55.1}, {"member": "Zn", "r²SCAN+rVV10": 87.6, "PBEsol": 95.6, "LDA": 82.2}], "agreement": {"margin": 2.5, "all methods": {"on_each_member's_sign": {"agree": 7, "disagree": 0}, "on_each_pair's_order": {"agree": 19, "disagree": 0, "too_close_to_tell": 2}}, "PBEsol against r²SCAN+rVV10": {"on_each_member's_sign": {"agree": 7, "disagree": 0}, "on_each_pair's_order": {"agree": 19, "disagree": 0, "too_close_to_tell": 2}, "mean_difference": 4.87, "mean_absolute_difference_as_percent_of_the_mean_size": 9.3, "mean_absolute_difference_in_changes_between_members_as_percent_of_their_mean_size": 23.6}, "LDA against r²SCAN+rVV10": {"on_each_member's_sign": {"agree": 7, "disagree": 0}, "on_each_pair's_order": {"agree": 20, "disagree": 0, "too_close_to_tell": 1}, "mean_difference": 0.814, "mean_absolute_difference_as_percent_of_the_mean_size": 8.1, "mean_absolute_difference_in_changes_between_members_as_percent_of_their_mean_size": 28.2}}}, {"quantity": "the gap, in eV", "methods_and_checks": ["DFT in VASP at 0 K, in small ordered cells, from structures that the learned potential PET-MAD proposed. Each functional has its own relaxations, but for the hybrids and any G₀W₀, which are on the r²SCAN+rVV10 structures. Of the checks against measurements that bear on such cells, HSE06 passed 1 and missed none, as the members' records say. A doped cell is one arrangement in one shape of cell, either of which can decide the sign of a change."], "members": [{"member": "Ba", "note": "Its own record lists a doubt.", "r²SCAN+rVV10": 3.0, "PBEsol": 2.61, "LDA": 2.63, "HSE06": 4.21, "dielectric-dependent hybrid": 4.26}, {"member": "Be", "note": "Its own record lists a doubt.", "r²SCAN+rVV10": 2.66, "PBEsol": 2.27, "LDA": 2.23, "HSE06": 3.91, "dielectric-dependent hybrid": 3.78}, {"member": "Ca", "r²SCAN+rVV10": 2.71, "PBEsol": 2.35, "LDA": 2.33, "HSE06": 3.89, "dielectric-dependent hybrid": 3.77}, {"member": "Mg", "r²SCAN+rVV10": 2.79, "PBEsol": 2.45, "LDA": 2.45, "HSE06": 3.98, "dielectric-dependent hybrid": 3.84}, {"member": "Pb", "note": "The rutile cell ends in another form in PBEsol than in the LDA, so their values are for different structures, in which some distances differ by about 0.5 Å or more, even at one volume. Its own record lists a doubt.", "r²SCAN+rVV10": 2.05, "PBEsol": 1.92, "LDA": 1.16, "HSE06": 2.91, "dielectric-dependent hybrid": 2.97}, {"member": "Sr", "note": "The rutile cell ends in another form in PBEsol than in the LDA, so their values are for different structures, in which some distances differ by about 0.6 Å or more, even at one volume. Its own record lists a doubt.", "r²SCAN+rVV10": 2.98, "PBEsol": 2.64, "LDA": 2.43, "HSE06": 4.19, "dielectric-dependent hybrid": 4.2}, {"member": "Zn", "r²SCAN+rVV10": 2.8, "PBEsol": 2.46, "LDA": 2.38, "HSE06": 4.0, "dielectric-dependent hybrid": 3.8}], "agreement": {"margin": 0.02, "all methods": {"on_each_member's_sign": {"agree": 7, "disagree": 0}, "on_each_pair's_order": {"agree": 16, "disagree": 1, "too_close_to_tell": 4}}, "PBEsol against r²SCAN+rVV10": {"on_each_member's_sign": {"agree": 7, "disagree": 0}, "on_each_pair's_order": {"agree": 19, "disagree": 0, "too_close_to_tell": 2}, "mean_difference": -0.327, "mean_absolute_difference_as_percent_of_the_mean_size": 12.1, "mean_absolute_difference_in_changes_between_members_as_percent_of_their_mean_size": 25.1}, "LDA against r²SCAN+rVV10": {"on_each_member's_sign": {"agree": 7, "disagree": 0}, "on_each_pair's_order": {"agree": 18, "disagree": 0, "too_close_to_tell": 3}, "mean_difference": -0.483, "mean_absolute_difference_as_percent_of_the_mean_size": 17.8, "mean_absolute_difference_in_changes_between_members_as_percent_of_their_mean_size": 57.5}, "HSE06 against r²SCAN+rVV10": {"on_each_member's_sign": {"agree": 7, "disagree": 0}, "on_each_pair's_order": {"agree": 18, "disagree": 0, "too_close_to_tell": 3}, "mean_difference": 1.16, "mean_absolute_difference_as_percent_of_the_mean_size": 42.7, "mean_absolute_difference_in_changes_between_members_as_percent_of_their_mean_size": 34.9}, "dielectric-dependent hybrid against r²SCAN+rVV10": {"on_each_member's_sign": {"agree": 7, "disagree": 0}, "on_each_pair's_order": {"agree": 17, "disagree": 0, "too_close_to_tell": 4}, "mean_difference": 1.09, "mean_absolute_difference_as_percent_of_the_mean_size": 40.2, "mean_absolute_difference_in_changes_between_members_as_percent_of_their_mean_size": 42.7}}}]}